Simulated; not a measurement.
{"formula": "Sc8FeBi2", "space_group": "Immm", "property": "a calculation that gave no result", "of": {"calculation": "a Mössbauer calculation", "settings": {"element": "Fe"}}, "method": {"name": "a Mössbauer calculation, for the crystal as relaxed in r²SCAN", "program": "dft"}, "notes": ["The remaining notes are on the crystal's structure and ground state.", "r²SCAN puts the magnetic metals Cr, Fe and Co too low in energy beside many of their compounds, so one that has been made can seem unstable, most of all where that element is among its competing phases."], "caution": "The crystal's structure or ground state is in some doubt; see the notes after the results.", "structure": {"cell": {"a": 5.131, "b": 6.548, "c": 14.68}, "sites": [["Sc", "4g", 0, 0.2401, 0], ["Sc", "4i", 0, 0, 0.1857], ["Sc", "8l", 0, 0.237, 0.3831], ["Fe", "2b", 0, 0.5, 0.5], ["Bi", "4j", 0.5, 0, 0.3126]], "relaxed_in": "r²SCAN", "starting_structure": "a calculated one from the Alexandria database"}, "ground_state": {"method": "r²SCAN", "program": "dft", "energy_above_hull_meV_per_atom": 144, "magnetic_order": "antiferromagnetic", "kind_of_order_is_decided_in_this_method": false}, "notes_on_the_results": {"notes": ["The electrons settled in another state when they were calculated again.", "The remaining notes are on the crystal's structure and ground state.", "The magnetic order is undecided, since the lowest states are too close to rank with confidence. DFT often gives a metal weak moments that the real one lacks, so this one's may not be real."]}, "run_times": {"this_calculation": ["r²SCAN single point with electric field gradients, 2 runs (22 atoms, 200 k-points, spin-polarised): 3.2 to 8.8 min each on 16 vCPUs."]}}